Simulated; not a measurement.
{"material": "amorphous Ba₀.₆Ti₀.₄O₁.₄ on 4H-SiC", "family": "amorphous insulators on GaN and silicon carbide", "design": {"channel": "4H-SiC", "host": "Ba", "guest": "Ti", "share": 0.4, "nitrogen": 0}, "what": "one periodic stack of amorphous Ba₀.₆Ti₀.₄O₁.₄ and 4H-SiC(0001), with two interfaces", "formula": "Ba22Ti15C120H24O64Si120", "method": "Quenched from the melt with the learned potential PET-MAD, and partly relaxed in r²SCAN with the channel's inner planes held. The barriers use this stack's line-up, HSE06 edges for the channel, and dielectric-dependent PBE0 edges for the vibrating glass. The channel is two mirrored halves, whose backs are capped with hydrogen and face each other across a gap.", "check_against_measurements": {"summary": "Barriers for holes were compared with 18 photoemission values from three groups, mostly of simple oxides on GaN. A change of insulator within one group's values was 0.63 eV off, against 1.03 eV for predicting no change, but among the metal oxides alone it was hardly better than predicting no change. Barriers for electrons failed the same check (1.6 eV off, no better than no change), and oxynitrides, the interface's own dipole and the other properties are unchecked.", "properties": {"barrier for holes": {"bar": "missed, with an error in a change of 0.63 eV, where 0.5 was allowed and predicting no change gives 1.03", "least_change_taken_as_resolved": "0.65 eV"}}, "failed": {"barrier for electrons": "an error in a change of 1.63 eV, against a bar of 0.50 and 1.60 for predicting no change"}}, "known_limit": "Against 12 measured cases on GaN and SiC, ten of this method's conduction edges were within about 0.8 eV, as often high as low. MgO's was about 3 eV too low, and that of an oxide of Al and Ti 1.5 eV too high. So a change in the barrier for electrons between insulators was no better than predicting none.", "caveats": ["By our own rule, a cell is partly crystallised if its cations' strongest Bragg peak is over half a perfect crystal's. Glassy ones have 0.15 to 0.4 of it, and some lie between.", "The hybrid's gaps of these glasses can miss those of real films by about 2 eV either way. Silica's is 9.9 eV against a measured 8.9 (Afanas'ev and Stesmans, 2000), and MgO's barriers on GaN are 2.3 eV for holes and 0.1 for electrons, against a measured 1.2 and 2.8 (Supardan and colleagues, 2019)."], "quench_ps": 13.8, "partly_crystallised": false, "strongest_bragg_peak_of_the_cations": 0.332, "barriers_ev": {"electrons": -0.176, "holes": 2.676}, "r2scan_gap_at_one_k_point_ev": 0.972, "largest_force_left_ev_angstrom": 0.154, "structure_from_learned_potential": {"lattice_angstrom": [[9.228, 5.328, 0.0], [-9.228, 5.328, 0.0], [0.0, 0.0, 48.669]], "sites_fractional": [["Si", 0.0015, 0.4991, 0.5653], ["Si", 0.1665, 0.8353, 0.5644], ["Si", 0.0, 0.0027, 0.5641], ["Si", 0.1669, 0.332, 0.5644], ["Si", 0.3417, 0.6616, 0.5642], ["Si", 0.3356, 0.1687, 0.566], ["Si", 0.5066, 0.5013, 0.563], ["Si", 0.6668, 0.8329, 0.55], ["Si", 0.4969, 0.9956, 0.564], ["Si", 0.6669, 0.3329, 0.5644], ["Si", 0.8374, 0.6782, 0.5637], ["Si", 0.8234, 0.1613, 0.5639], ["C", 0.1717, 0.6668, 0.5522], ["C", 0.3334, 0.001, 0.5513], ["C", 0.1679, 0.1666, 0.5512], ["C", 0.3355, 0.4964, 0.5502], ["C", 0.4989, 0.8318, 0.5489], ["C", 0.5009, 0.3325, 0.5507], ["C", 0.6687, 0.6668, 0.5482], ["C", 0.8341, 0.0012, 0.5492], ["C", 0.6623, 0.1645, 0.5502], ["C", 0.8353, 0.5047, 0.5519], ["C", 0.003, 0.8382, 0.5501], ["C", 0.9966, 0.3296, 0.5515], ["Si", 0.1671, 0.6662, 0.5125], ["Si", 0.3332, 0.0011, 0.5123], ["Si", 0.1677, 0.1666, 0.5122], ["Si", 0.3327, 0.4984, 0.5117], ["Si", 0.4977, 0.8331, 0.51], ["Si", 0.4992, 0.3321, 0.512], ["Si", 0.667, 0.6647, 0.5097], ["Si", 0.8356, 0.0023, 0.5101], ["Si", 0.6656, 0.1671, 0.5118], ["Si", 0.8342, 0.5009, 0.5125], ["Si", 0.0014, 0.8344, 0.5117], ["Si", 0.9992, 0.3331, 0.5123], ["C", 0.1667, 0.5, 0.4985], ["C", 0.3333, 0.8333, 0.4985], ["C", 0.1667, 1.0, 0.4985], ["C", 0.3333, 0.3333, 0.4985], ["C", 0.5, 0.6667, 0.4985], ["C", 0.5, 0.1667, 0.4985], ["C", 0.6667, 0.5, 0.4985], ["C", 0.8333, 0.8333, 0.4985], ["C", 0.6667, 1.0, 0.4985], ["C", 0.8333, 0.3333, 0.4985], ["C", 0.0, 0.6667, 0.4985], ["C", 0.0, 0.1667, 0.4985], ["Si", 0.1667, 0.5, 0.4596], ["Si", 0.3333, 0.8333, 0.4596], ["Si", 0.1667, 1.0, 0.4596], ["Si", 0.3333, 0.3333, 0.4596], ["Si", 0.5, 0.6667, 0.4596], ["Si", 0.5, 0.1667, 0.4596], ["Si", 0.6667, 0.5, 0.4596], ["Si", 0.8333, 0.8333, 0.4596], ["Si", 0.6667, 1.0, 0.4596], ["Si", 0.8333, 0.3333, 0.4596], ["Si", 0.0, 0.6667, 0.4596], ["Si", 0.0, 0.1667, 0.4596], ["C", 0.1667, 0.6667, 0.4466], ["C", 0.3333, 0.0, 0.4466], ["C", 0.1667, 0.1667, 0.4466], ["C", 0.3333, 0.5, 0.4466], ["C", 0.5, 0.8333, 0.4466], ["C", 0.5, 0.3333, 0.4466], ["C", 0.6667, 0.6667, 0.4466], ["C", 0.8333, 0.0, 0.4466], ["C", 0.6667, 0.1667, 0.4466], ["C", 0.8333, 0.5, 0.4466], ["C", 0.0, 0.8333, 0.4466], ["C", 0.0, 0.3333, 0.4466], ["Si", 0.1667, 0.6667, 0.4079], ["Si", 0.3333, 0.0, 0.4079], ["Si", 0.1667, 0.1667, 0.4079], ["Si", 0.3333, 0.5, 0.4079], ["Si", 0.5, 0.8333, 0.4079], ["Si", 0.5, 0.3333, 0.4079], ["Si", 0.6667, 0.6667, 0.4079], ["Si", 0.8333, 0.0, 0.4079], ["Si", 0.6667, 0.1667, 0.4079], ["Si", 0.8333, 0.5, 0.4079], ["Si", 0.0, 0.8333, 0.4079], ["Si", 0.0, 0.3333, 0.4079], ["C", 1.0, 0.5, 0.395], ["C", 0.1667, 0.8333, 0.395], ["C", 0.0, 0.0, 0.395], ["C", 0.1667, 0.3333, 0.395], ["C", 0.3333, 0.6667, 0.395], ["C", 0.3333, 0.1667, 0.395], ["C", 0.5, 0.5, 0.395], ["C", 0.6667, 0.8333, 0.395], ["C", 0.5, 1.0, 0.395], ["C", 0.6667, 0.3333, 0.395], ["C", 0.8333, 0.6667, 0.395], ["C", 0.8333, 0.1667, 0.395], ["Si", 1.0, 0.5, 0.3561], ["Si", 0.1667, 0.8333, 0.3561], ["Si", 0.0, 0.0, 0.3561], ["Si", 0.1667, 0.3333, 0.3561], ["Si", 0.3333, 0.6667, 0.3561], ["Si", 0.3333, 0.1667, 0.3561], ["Si", 0.5, 0.5, 0.3561], ["Si", 0.6667, 0.8333, 0.3561], ["Si", 0.5, 1.0, 0.3561], ["Si", 0.6667, 0.3333, 0.3561], ["Si", 0.8333, 0.6667, 0.3561], ["Si", 0.8333, 0.1667, 0.3561], ["C", 0.1667, 0.6667, 0.3432], ["C", 0.3333, 0.0, 0.3432], ["C", 0.1667, 0.1667, 0.3432], ["C", 0.3333, 0.5, 0.3432], ["C", 0.5, 0.8333, 0.3432], ["C", 0.5, 0.3333, 0.3432], ["C", 0.6667, 0.6667, 0.3432], ["C", 0.8333, 0.0, 0.3432], ["C", 0.6667, 0.1667, 0.3432], ["C", 0.8333, 0.5, 0.3432], ["C", 0.0, 0.8333, 0.3432], ["C", 0.0, 0.3333, 0.3432], ["H", 0.1667, 0.6667, 0.3212], ["H", 0.3333, 0.0, 0.3212], ["H", 0.1667, 0.1667, 0.3212], ["H", 0.3333, 0.5, 0.3212], ["H", 0.5, 0.8333, 0.3212], ["H", 0.5, 0.3333, 0.3212], ["H", 0.6667, 0.6667, 0.3212], ["H", 0.8333, 0.0, 0.3212], ["H", 0.6667, 0.1667, 0.3212], ["H", 0.8333, 0.5, 0.3212], ["H", 0.0, 0.8333, 0.3212], ["H", 0.0, 0.3333, 0.3212], ["Si", 0.0053, 0.5019, 0.001], ["Si", 0.168, 0.8328, 0.9995], ["Si", 0.9963, 0.9986, 0.9989], ["Si", 0.1707, 0.3355, 0.9999], ["Si", 0.3341, 0.6639, 0.9988], ["Si", 0.3286, 0.1648, 0.9976], ["Si", 0.5069, 0.5, 0.9974], ["Si", 0.6661, 0.8378, 0.9986], ["Si", 0.4996, 0.0082, 0.9989], ["Si", 0.6738, 0.3337, 0.9992], ["Si", 0.8343, 0.6682, 0.0088], ["Si", 0.8342, 0.1665, 0.9998], ["C", 0.1694, 0.6676, 0.0129], ["C", 0.3296, 0.0002, 0.0125], ["C", 0.1641, 0.1656, 0.0124], ["C", 0.3396, 0.501, 0.0123], ["C", 0.4982, 0.8353, 0.0117], ["C", 0.5028, 0.3314, 0.0112], ["C", 0.6674, 0.6694, 0.0129], ["C", 0.8327, 0.0006, 0.0128], ["C", 0.6702, 0.1689, 0.0133], ["C", 0.837, 0.5015, 0.0134], ["C", 0.0025, 0.8348, 0.0133], ["C", 0.0017, 0.3343, 0.0129], ["Si", 0.1682, 0.6672, 0.0517], ["Si", 0.3329, 0.0002, 0.0512], ["Si", 0.1663, 0.1667, 0.0511], ["Si", 0.3348, 0.5, 0.0511], ["Si", 0.4995, 0.834, 0.0508], ["Si", 0.4997, 0.3321, 0.0506], ["Si", 0.6654, 0.6671, 0.0523], ["Si", 0.8331, 0.0007, 0.0514], ["Si", 0.6667, 0.1665, 0.0516], ["Si", 0.8337, 0.4991, 0.0528], ["Si", 0.0017, 0.8349, 0.0526], ["Si", 0.0005, 0.3331, 0.0517], ["C", 0.1667, 0.5, 0.0646], ["C", 0.3333, 0.8333, 0.0646], ["C", 0.1667, 1.0, 0.0646], ["C", 0.3333, 0.3333, 0.0646], ["C", 0.5, 0.6667, 0.0646], ["C", 0.5, 0.1667, 0.0646], ["C", 0.6667, 0.5, 0.0646], ["C", 0.8333, 0.8333, 0.0646], ["C", 0.6667, 1.0, 0.0646], ["C", 0.8333, 0.3333, 0.0646], ["C", 0.0, 0.6667, 0.0646], ["C", 0.0, 0.1667, 0.0646], ["Si", 0.1667, 0.5, 0.1035], ["Si", 0.3333, 0.8333, 0.1035], ["Si", 0.1667, 1.0, 0.1035], ["Si", 0.3333, 0.3333, 0.1035], ["Si", 0.5, 0.6667, 0.1035], ["Si", 0.5, 0.1667, 0.1035], ["Si", 0.6667, 0.5, 0.1035], ["Si", 0.8333, 0.8333, 0.1035], ["Si", 0.6667, 1.0, 0.1035], ["Si", 0.8333, 0.3333, 0.1035], ["Si", 0.0, 0.6667, 0.1035], ["Si", 0.0, 0.1667, 0.1035], ["C", 0.1667, 0.6667, 0.1164], ["C", 0.3333, 0.0, 0.1164], ["C", 0.1667, 0.1667, 0.1164], ["C", 0.3333, 0.5, 0.1164], ["C", 0.5, 0.8333, 0.1164], ["C", 0.5, 0.3333, 0.1164], ["C", 0.6667, 0.6667, 0.1164], ["C", 0.8333, 0.0, 0.1164], ["C", 0.6667, 0.1667, 0.1164], ["C", 0.8333, 0.5, 0.1164], ["C", 0.0, 0.8333, 0.1164], ["C", 0.0, 0.3333, 0.1164], ["Si", 0.1667, 0.6667, 0.1552], ["Si", 0.3333, 0.0, 0.1552], ["Si", 0.1667, 0.1667, 0.1552], ["Si", 0.3333, 0.5, 0.1552], ["Si", 0.5, 0.8333, 0.1552], ["Si", 0.5, 0.3333, 0.1552], ["Si", 0.6667, 0.6667, 0.1552], ["Si", 0.8333, 0.0, 0.1552], ["Si", 0.6667, 0.1667, 0.1552], ["Si", 0.8333, 0.5, 0.1552], ["Si", 0.0, 0.8333, 0.1552], ["Si", 0.0, 0.3333, 0.1552], ["C", 1.0, 0.5, 0.168], ["C", 0.1667, 0.8333, 0.168], ["C", 0.0, 0.0, 0.168], ["C", 0.1667, 0.3333, 0.168], ["C", 0.3333, 0.6667, 0.168], ["C", 0.3333, 0.1667, 0.168], ["C", 0.5, 0.5, 0.168], ["C", 0.6667, 0.8333, 0.168], ["C", 0.5, 1.0, 0.168], ["C", 0.6667, 0.3333, 0.168], ["C", 0.8333, 0.6667, 0.168], ["C", 0.8333, 0.1667, 0.168], ["Si", 1.0, 0.5, 0.2069], ["Si", 0.1667, 0.8333, 0.2069], ["Si", 0.0, 0.0, 0.2069], ["Si", 0.1667, 0.3333, 0.2069], ["Si", 0.3333, 0.6667, 0.2069], ["Si", 0.3333, 0.1667, 0.2069], ["Si", 0.5, 0.5, 0.2069], ["Si", 0.6667, 0.8333, 0.2069], ["Si", 0.5, 1.0, 0.2069], ["Si", 0.6667, 0.3333, 0.2069], ["Si", 0.8333, 0.6667, 0.2069], ["Si", 0.8333, 0.1667, 0.2069], ["C", 0.1667, 0.6667, 0.2199], ["C", 0.3333, 0.0, 0.2199], ["C", 0.1667, 0.1667, 0.2199], ["C", 0.3333, 0.5, 0.2199], ["C", 0.5, 0.8333, 0.2199], ["C", 0.5, 0.3333, 0.2199], ["C", 0.6667, 0.6667, 0.2199], ["C", 0.8333, 0.0, 0.2199], ["C", 0.6667, 0.1667, 0.2199], ["C", 0.8333, 0.5, 0.2199], ["C", 0.0, 0.8333, 0.2199], ["C", 0.0, 0.3333, 0.2199], ["H", 0.1667, 0.6667, 0.2419], ["H", 0.3333, 0.0, 0.2419], ["H", 0.1667, 0.1667, 0.2419], ["H", 0.3333, 0.5, 0.2419], ["H", 0.5, 0.8333, 0.2419], ["H", 0.5, 0.3333, 0.2419], ["H", 0.6667, 0.6667, 0.2419], ["H", 0.8333, 0.0, 0.2419], ["H", 0.6667, 0.1667, 0.2419], ["H", 0.8333, 0.5, 0.2419], ["H", 0.0, 0.8333, 0.2419], ["H", 0.0, 0.3333, 0.2419], ["Ti", 0.8491, 0.3138, 0.942], ["O", 0.4044, 0.8823, 0.6634], ["O", 0.2247, 0.3049, 0.7342], ["Ti", 0.4029, 0.8168, 0.8102], ["O", 0.0898, 0.2325, 0.6781], ["Ba", 0.0853, 0.379, 0.8252], ["Ba", 0.7654, 0.9985, 0.7917], ["O", 0.6153, 0.6064, 0.7201], ["O", 0.7154, 0.3528, 0.9665], ["O", 0.6081, 0.6361, 0.8486], ["O", 0.3238, 0.4435, 0.9155], ["O", 0.5701, 0.8913, 0.7152], ["O", 0.6681, 0.3263, 0.5975], ["Ba", 0.8227, 0.5339, 0.6267], ["O", 0.9479, 0.6226, 0.9221], ["O", 0.8243, 0.4915, 0.7752], ["Ti", 0.8922, 0.3758, 0.7569], ["O", 0.2695, 0.0954, 0.7725], ["Ba", 0.5148, 0.3138, 0.9344], ["O", 0.156, 0.8392, 0.5978], ["Ba", 0.8069, 0.7521, 0.9362], ["O", 0.1572, 0.9959, 0.7193], ["O", 0.5992, 0.4123, 0.8182], ["Ti", 0.1588, 0.1167, 0.7479], ["O", 0.0058, 0.502, 0.967], ["Ba", 0.0854, 0.8126, 0.7904], ["O", 0.2627, 0.7068, 0.835], ["O", 0.5133, 0.7294, 0.8031], ["O", 0.9414, 0.4054, 0.7189], ["O", 0.5215, 0.0058, 0.8186], ["Ba", 0.3787, 0.4321, 0.6296], ["Ti", 0.5347, 0.5566, 0.8172], ["O", 0.3503, 0.427, 0.8232], ["O", 0.0276, 0.3669, 0.9238], ["O", 0.7616, 0.185, 0.7567], ["O", 0.2476, 0.5323, 0.6979], ["O", 0.8377, 0.174, 0.9659], ["O", 0.8955, 0.7137, 0.7403], ["Ba", 0.7022, 0.136, 0.8629], ["Ba", 0.3569, 0.1666, 0.8233], ["O", 0.6639, 0.8345, 0.966], ["Ba", 0.0771, 0.7434, 0.8691], ["O", 0.5718, 0.7087, 0.6646], ["Ba", 0.5201, 0.8889, 0.9327], ["Ti", 0.2191, 0.4809, 0.9376], ["O", 0.3141, 0.1649, 0.9648], ["O", 0.9791, 0.9049, 0.8995], ["Ti", 0.5492, 0.8724, 0.6782], ["Ti", 0.2387, 0.3521, 0.698], ["O", 0.1717, 0.3358, 0.5977], ["Ba", 0.9695, 0.2676, 0.6307], ["Ba", 0.5531, 0.1318, 0.6335], ["O", 0.3148, 0.6471, 0.9653], ["Ti", 0.0729, 0.5359, 0.6946], ["O", 0.8824, 0.6722, 0.8253], ["Ba", 0.8533, 0.1025, 0.7115], ["Ba", 0.8503, 0.8841, 0.8569], ["Ba", 0.1343, 0.0024, 0.6306], ["Ti", 0.6879, 0.6716, 0.6869], ["Ba", 0.2307, 0.7034, 0.6281], ["O", 0.0958, 0.7179, 0.6997], ["O", 0.6226, 0.8873, 0.8837], ["O", 0.8801, 0.8217, 0.6866], ["O", 0.5367, 0.5115, 0.965], ["O", 0.606, 0.3657, 0.7361], ["O", 0.6915, 0.5105, 0.6748], ["O", 0.8321, 0.7116, 0.596], ["O", 0.9807, 0.9738, 0.9665], ["O", 0.1444, 0.9408, 0.835], ["Ba", 0.1083, 0.1327, 0.9276], ["O", 0.9805, 0.0106, 0.597], ["O", 0.3785, 0.6618, 0.5966], ["Ti", 0.5641, 0.3572, 0.6987], ["O", 0.004, 0.496, 0.5988], ["O", 0.4863, 0.9618, 0.5965], ["O", 0.9749, 0.0357, 0.7564], ["O", 0.5576, 0.2001, 0.6899], ["Ti", 0.7928, 0.4885, 0.816], ["Ti", 0.0088, 0.8148, 0.712], ["O", 0.8622, 0.4038, 0.8373], ["O", 0.0127, 0.4934, 0.661], ["O", 0.5007, 0.0372, 0.9669], ["O", 0.5445, 0.5251, 0.5952], ["O", 0.7186, 0.2362, 0.9162], ["O", 0.3329, 0.8125, 0.7751], ["O", 0.618, 0.5908, 0.7763], ["O", 0.0485, 0.4147, 0.7743], ["O", 0.3947, 0.3448, 0.6841], ["Ba", 0.4106, 0.647, 0.8743], ["O", 0.2299, 0.6625, 0.9172], ["Ti", 0.71, 0.5525, 0.7517], ["Ti", 0.097, 0.6613, 0.9418], ["Ba", 0.3982, 0.6272, 0.7519], ["O", 0.7094, 0.0173, 0.6622], ["O", 0.1475, 0.8144, 0.9658], ["O", 0.7934, 0.1268, 0.5963], ["Ba", 0.6805, 0.8495, 0.6127], ["Ba", 0.4734, 0.0541, 0.7431], ["O", 0.8888, 0.1189, 0.833], ["O", 0.3369, 0.1724, 0.5998], ["O", 0.1764, 0.3465, 0.9665]]}, "structure_after_r2scan": {"lattice_angstrom": [[9.228, 5.328, 0.0], [-9.228, 5.328, 0.0], [0.0, 0.0, 48.669]], "sites_fractional": [["Si", 0.9981, 0.4979, 0.5651], ["Si", 0.166, 0.8348, 0.5643], ["Si", 0.998, 0.0018, 0.5637], ["Si", 0.1647, 0.3315, 0.5644], ["Si", 0.3405, 0.6613, 0.5641], ["Si", 0.3335, 0.1679, 0.5656], ["Si", 0.5059, 0.5004, 0.563], ["Si", 0.6664, 0.8321, 0.5507], ["Si", 0.4969, 0.9954, 0.5636], ["Si", 0.6652, 0.331, 0.5639], ["Si", 0.837, 0.6782, 0.5636], ["Si", 0.8225, 0.1601, 0.5632], ["C", 0.1699, 0.6658, 0.5524], ["C", 0.3328, 0.0005, 0.5512], ["C", 0.1665, 0.1666, 0.5512], ["C", 0.3345, 0.4957, 0.5505], ["C", 0.4985, 0.831, 0.5489], ["C", 0.4996, 0.3317, 0.5507], ["C", 0.6678, 0.6662, 0.5484], ["C", 0.8332, 0.0004, 0.5488], ["C", 0.6617, 0.1641, 0.5498], ["C", 0.8333, 0.5038, 0.5518], ["C", 0.0027, 0.8377, 0.55], ["C", 0.9956, 0.3296, 0.5515], ["Si", 0.1669, 0.6659, 0.5125], ["Si", 0.3333, 0.0011, 0.5122], ["Si", 0.1675, 0.1665, 0.5122], ["Si", 0.3326, 0.4981, 0.5118], ["Si", 0.498, 0.8329, 0.51], ["Si", 0.4989, 0.332, 0.512], ["Si", 0.6668, 0.6648, 0.5097], ["Si", 0.8351, 0.0017, 0.5099], ["Si", 0.6654, 0.1669, 0.5115], ["Si", 0.8339, 0.501, 0.5124], ["Si", 0.0014, 0.8343, 0.5116], ["Si", 0.9989, 0.333, 0.5122], ["C", 0.1667, 0.5, 0.4985], ["C", 0.3333, 0.8333, 0.4985], ["C", 0.1667, 1.0, 0.4985], ["C", 0.3333, 0.3333, 0.4985], ["C", 0.5, 0.6667, 0.4985], ["C", 0.5, 0.1667, 0.4985], ["C", 0.6667, 0.5, 0.4985], ["C", 0.8333, 0.8333, 0.4985], ["C", 0.6667, 1.0, 0.4985], ["C", 0.8333, 0.3333, 0.4985], ["C", 0.0, 0.6667, 0.4985], ["C", 0.0, 0.1667, 0.4985], ["Si", 0.1667, 0.5, 0.4596], ["Si", 0.3333, 0.8333, 0.4596], ["Si", 0.1667, 1.0, 0.4596], ["Si", 0.3333, 0.3333, 0.4596], ["Si", 0.5, 0.6667, 0.4596], ["Si", 0.5, 0.1667, 0.4596], ["Si", 0.6667, 0.5, 0.4596], ["Si", 0.8333, 0.8333, 0.4596], ["Si", 0.6667, 1.0, 0.4596], ["Si", 0.8333, 0.3333, 0.4596], ["Si", 0.0, 0.6667, 0.4596], ["Si", 0.0, 0.1667, 0.4596], ["C", 0.1667, 0.6667, 0.4466], ["C", 0.3333, 0.0, 0.4466], ["C", 0.1667, 0.1667, 0.4466], ["C", 0.3333, 0.5, 0.4466], ["C", 0.5, 0.8333, 0.4466], ["C", 0.5, 0.3333, 0.4466], ["C", 0.6667, 0.6667, 0.4466], ["C", 0.8333, 0.0, 0.4466], ["C", 0.6667, 0.1667, 0.4466], ["C", 0.8333, 0.5, 0.4466], ["C", 0.0, 0.8333, 0.4466], ["C", 0.0, 0.3333, 0.4466], ["Si", 0.1667, 0.6667, 0.4079], ["Si", 0.3333, 0.0, 0.4079], ["Si", 0.1667, 0.1667, 0.4079], ["Si", 0.3333, 0.5, 0.4079], ["Si", 0.5, 0.8333, 0.4079], ["Si", 0.5, 0.3333, 0.4079], ["Si", 0.6667, 0.6667, 0.4079], ["Si", 0.8333, 0.0, 0.4079], ["Si", 0.6667, 0.1667, 0.4079], ["Si", 0.8333, 0.5, 0.4079], ["Si", 0.0, 0.8333, 0.4079], ["Si", 0.0, 0.3333, 0.4079], ["C", 1.0, 0.5, 0.395], ["C", 0.1667, 0.8333, 0.395], ["C", 0.0, 0.0, 0.395], ["C", 0.1667, 0.3333, 0.395], ["C", 0.3333, 0.6667, 0.395], ["C", 0.3333, 0.1667, 0.395], ["C", 0.5, 0.5, 0.395], ["C", 0.6667, 0.8333, 0.395], ["C", 0.5, 1.0, 0.395], ["C", 0.6667, 0.3333, 0.395], ["C", 0.8333, 0.6667, 0.395], ["C", 0.8333, 0.1667, 0.395], ["Si", 1.0, 0.5, 0.3561], ["Si", 0.1667, 0.8333, 0.3561], ["Si", 0.0, 0.0, 0.3561], ["Si", 0.1667, 0.3333, 0.3561], ["Si", 0.3333, 0.6667, 0.3561], ["Si", 0.3333, 0.1667, 0.3561], ["Si", 0.5, 0.5, 0.3561], ["Si", 0.6667, 0.8333, 0.3561], ["Si", 0.5, 1.0, 0.3561], ["Si", 0.6667, 0.3333, 0.3561], ["Si", 0.8333, 0.6667, 0.3561], ["Si", 0.8333, 0.1667, 0.3561], ["C", 0.1667, 0.6667, 0.3432], ["C", 0.3333, 0.0, 0.3432], ["C", 0.1667, 0.1667, 0.3432], ["C", 0.3333, 0.5, 0.3432], ["C", 0.5, 0.8333, 0.3432], ["C", 0.5, 0.3333, 0.3432], ["C", 0.6667, 0.6667, 0.3432], ["C", 0.8333, 0.0, 0.3432], ["C", 0.6667, 0.1667, 0.3432], ["C", 0.8333, 0.5, 0.3432], ["C", 0.0, 0.8333, 0.3432], ["C", 0.0, 0.3333, 0.3432], ["H", 0.1667, 0.6667, 0.3212], ["H", 0.3333, 0.0, 0.3212], ["H", 0.1667, 0.1667, 0.3212], ["H", 0.3333, 0.5, 0.3212], ["H", 0.5, 0.8333, 0.3212], ["H", 0.5, 0.3333, 0.3212], ["H", 0.6667, 0.6667, 0.3212], ["H", 0.8333, 0.0, 0.3212], ["H", 0.6667, 0.1667, 0.3212], ["H", 0.8333, 0.5, 0.3212], ["H", 0.0, 0.8333, 0.3212], ["H", 0.0, 0.3333, 0.3212], ["Si", 0.0033, 0.5013, 0.0014], ["Si", 0.1662, 0.8317, 0.9997], ["Si", 0.9952, 0.9979, 0.9996], ["Si", 0.1693, 0.3348, 1.0], ["Si", 0.3324, 0.6632, 0.9991], ["Si", 0.3264, 0.1634, 0.9977], ["Si", 0.505, 0.4995, 0.9978], ["Si", 0.665, 0.8377, 0.9992], ["Si", 0.498, 0.0071, 0.9989], ["Si", 0.6715, 0.3333, 0.9995], ["Si", 0.8334, 0.6673, 0.009], ["Si", 0.8332, 0.1665, 0.9998], ["C", 0.1681, 0.667, 0.013], ["C", 0.3287, 0.9995, 0.0124], ["C", 0.1633, 0.1655, 0.0125], ["C", 0.3379, 0.5003, 0.0123], ["C", 0.4969, 0.8348, 0.0117], ["C", 0.5008, 0.3307, 0.0112], ["C", 0.6665, 0.6688, 0.0129], ["C", 0.8318, 0.0008, 0.013], ["C", 0.6688, 0.1682, 0.0131], ["C", 0.8352, 0.5004, 0.0137], ["C", 0.0015, 0.834, 0.0135], ["C", 0.0009, 0.3338, 0.0128], ["Si", 0.1679, 0.6671, 0.0517], ["Si", 0.3325, 0.9998, 0.0511], ["Si", 0.166, 0.1667, 0.0511], ["Si", 0.3344, 0.4997, 0.0511], ["Si", 0.4992, 0.834, 0.0508], ["Si", 0.4992, 0.3317, 0.0506], ["Si", 0.6655, 0.667, 0.0523], ["Si", 0.8329, 0.0009, 0.0515], ["Si", 0.6665, 0.1664, 0.0515], ["Si", 0.8334, 0.4991, 0.0529], ["Si", 0.0013, 0.8345, 0.0527], ["Si", 0.0005, 0.333, 0.0516], ["C", 0.1667, 0.5, 0.0646], ["C", 0.3333, 0.8333, 0.0646], ["C", 0.1667, 1.0, 0.0646], ["C", 0.3333, 0.3333, 0.0646], ["C", 0.5, 0.6667, 0.0646], ["C", 0.5, 0.1667, 0.0646], ["C", 0.6667, 0.5, 0.0646], ["C", 0.8333, 0.8333, 0.0646], ["C", 0.6667, 1.0, 0.0646], ["C", 0.8333, 0.3333, 0.0646], ["C", 0.0, 0.6667, 0.0646], ["C", 0.0, 0.1667, 0.0646], ["Si", 0.1667, 0.5, 0.1035], ["Si", 0.3333, 0.8333, 0.1035], ["Si", 0.1667, 1.0, 0.1035], ["Si", 0.3333, 0.3333, 0.1035], ["Si", 0.5, 0.6667, 0.1035], ["Si", 0.5, 0.1667, 0.1035], ["Si", 0.6667, 0.5, 0.1035], ["Si", 0.8333, 0.8333, 0.1035], ["Si", 0.6667, 1.0, 0.1035], ["Si", 0.8333, 0.3333, 0.1035], ["Si", 0.0, 0.6667, 0.1035], ["Si", 0.0, 0.1667, 0.1035], ["C", 0.1667, 0.6667, 0.1164], ["C", 0.3333, 0.0, 0.1164], ["C", 0.1667, 0.1667, 0.1164], ["C", 0.3333, 0.5, 0.1164], ["C", 0.5, 0.8333, 0.1164], ["C", 0.5, 0.3333, 0.1164], ["C", 0.6667, 0.6667, 0.1164], ["C", 0.8333, 0.0, 0.1164], ["C", 0.6667, 0.1667, 0.1164], ["C", 0.8333, 0.5, 0.1164], ["C", 0.0, 0.8333, 0.1164], ["C", 0.0, 0.3333, 0.1164], ["Si", 0.1667, 0.6667, 0.1552], ["Si", 0.3333, 0.0, 0.1552], ["Si", 0.1667, 0.1667, 0.1552], ["Si", 0.3333, 0.5, 0.1552], ["Si", 0.5, 0.8333, 0.1552], ["Si", 0.5, 0.3333, 0.1552], ["Si", 0.6667, 0.6667, 0.1552], ["Si", 0.8333, 0.0, 0.1552], ["Si", 0.6667, 0.1667, 0.1552], ["Si", 0.8333, 0.5, 0.1552], ["Si", 0.0, 0.8333, 0.1552], ["Si", 0.0, 0.3333, 0.1552], ["C", 1.0, 0.5, 0.168], ["C", 0.1667, 0.8333, 0.168], ["C", 0.0, 0.0, 0.168], ["C", 0.1667, 0.3333, 0.168], ["C", 0.3333, 0.6667, 0.168], ["C", 0.3333, 0.1667, 0.168], ["C", 0.5, 0.5, 0.168], ["C", 0.6667, 0.8333, 0.168], ["C", 0.5, 1.0, 0.168], ["C", 0.6667, 0.3333, 0.168], ["C", 0.8333, 0.6667, 0.168], ["C", 0.8333, 0.1667, 0.168], ["Si", 1.0, 0.5, 0.2069], ["Si", 0.1667, 0.8333, 0.2069], ["Si", 0.0, 0.0, 0.2069], ["Si", 0.1667, 0.3333, 0.2069], ["Si", 0.3333, 0.6667, 0.2069], ["Si", 0.3333, 0.1667, 0.2069], ["Si", 0.5, 0.5, 0.2069], ["Si", 0.6667, 0.8333, 0.2069], ["Si", 0.5, 1.0, 0.2069], ["Si", 0.6667, 0.3333, 0.2069], ["Si", 0.8333, 0.6667, 0.2069], ["Si", 0.8333, 0.1667, 0.2069], ["C", 0.1667, 0.6667, 0.2199], ["C", 0.3333, 0.0, 0.2199], ["C", 0.1667, 0.1667, 0.2199], ["C", 0.3333, 0.5, 0.2199], ["C", 0.5, 0.8333, 0.2199], ["C", 0.5, 0.3333, 0.2199], ["C", 0.6667, 0.6667, 0.2199], ["C", 0.8333, 0.0, 0.2199], ["C", 0.6667, 0.1667, 0.2199], ["C", 0.8333, 0.5, 0.2199], ["C", 0.0, 0.8333, 0.2199], ["C", 0.0, 0.3333, 0.2199], ["H", 0.1667, 0.6667, 0.2419], ["H", 0.3333, 0.0, 0.2419], ["H", 0.1667, 0.1667, 0.2419], ["H", 0.3333, 0.5, 0.2419], ["H", 0.5, 0.8333, 0.2419], ["H", 0.5, 0.3333, 0.2419], ["H", 0.6667, 0.6667, 0.2419], ["H", 0.8333, 0.0, 0.2419], ["H", 0.6667, 0.1667, 0.2419], ["H", 0.8333, 0.5, 0.2419], ["H", 0.0, 0.8333, 0.2419], ["H", 0.0, 0.3333, 0.2419], ["Ti", 0.8456, 0.3168, 0.9428], ["O", 0.3687, 0.8822, 0.6625], ["O", 0.1922, 0.3027, 0.7351], ["Ti", 0.3711, 0.8221, 0.8084], ["O", 0.0589, 0.2321, 0.6799], ["Ba", 0.0497, 0.3905, 0.8261], ["Ba", 0.7391, 0.0236, 0.7924], ["O", 0.5904, 0.611, 0.7201], ["O", 0.7118, 0.3539, 0.9665], ["O", 0.5706, 0.6412, 0.8491], ["O", 0.3198, 0.4448, 0.9144], ["O", 0.531, 0.8866, 0.7142], ["O", 0.6642, 0.3211, 0.5971], ["Ba", 0.8038, 0.5288, 0.6262], ["O", 0.947, 0.6211, 0.9217], ["O", 0.7817, 0.4816, 0.776], ["Ti", 0.8287, 0.3523, 0.7564], ["O", 0.2238, 0.0949, 0.7747], ["Ba", 0.5068, 0.3107, 0.9349], ["O", 0.1573, 0.8385, 0.5978], ["Ba", 0.801, 0.7375, 0.9409], ["O", 0.1299, 0.992, 0.7217], ["O", 0.5601, 0.4121, 0.8209], ["Ti", 0.1183, 0.1139, 0.7488], ["O", 0.0011, 0.5017, 0.9673], ["Ba", 0.0548, 0.8158, 0.7929], ["O", 0.2199, 0.7117, 0.8312], ["O", 0.4861, 0.7384, 0.8024], ["O", 0.9054, 0.4003, 0.7201], ["O", 0.4811, 0.0108, 0.8173], ["Ba", 0.371, 0.4303, 0.6287], ["Ti", 0.5011, 0.5618, 0.8176], ["O", 0.315, 0.4359, 0.8235], ["O", 0.0262, 0.3716, 0.9246], ["O", 0.6921, 0.1662, 0.7531], ["O", 0.2111, 0.5338, 0.7004], ["O", 0.8372, 0.1748, 0.9657], ["O", 0.8659, 0.7146, 0.7427], ["Ba", 0.6622, 0.1482, 0.8637], ["Ba", 0.3148, 0.1705, 0.8245], ["O", 0.6633, 0.8346, 0.9664], ["Ba", 0.0253, 0.7357, 0.87], ["O", 0.5376, 0.7094, 0.6644], ["Ba", 0.5187, 0.8853, 0.9334], ["Ti", 0.2193, 0.4808, 0.9381], ["O", 0.3089, 0.1618, 0.9648], ["O", 0.9364, 0.8893, 0.9], ["Ti", 0.514, 0.8717, 0.677], ["Ti", 0.2065, 0.3554, 0.6994], ["O", 0.1654, 0.3353, 0.5979], ["Ba", 0.9576, 0.2675, 0.6297], ["Ba", 0.5285, 0.1305, 0.632], ["O", 0.3117, 0.6458, 0.9654], ["Ti", 0.035, 0.5324, 0.6957], ["O", 0.8305, 0.6795, 0.8231], ["Ba", 0.816, 0.0999, 0.7106], ["Ba", 0.8098, 0.8917, 0.858], ["Ba", 0.1248, 0.9949, 0.6295], ["Ti", 0.6576, 0.6767, 0.6866], ["Ba", 0.2129, 0.6868, 0.6271], ["O", 0.0491, 0.7125, 0.6995], ["O", 0.5795, 0.8987, 0.8806], ["O", 0.8463, 0.8297, 0.6891], ["O", 0.5333, 0.5108, 0.9652], ["O", 0.5846, 0.3696, 0.7346], ["O", 0.6641, 0.5194, 0.6734], ["O", 0.8337, 0.7132, 0.596], ["O", 0.9787, 0.9711, 0.9672], ["O", 0.1001, 0.9456, 0.8365], ["Ba", 0.0876, 0.1281, 0.9289], ["O", 0.9764, 0.0101, 0.5967], ["O", 0.3758, 0.6614, 0.5968], ["Ti", 0.5379, 0.3654, 0.6975], ["O", 0.995, 0.4933, 0.5987], ["O", 0.4882, 0.9615, 0.5961], ["O", 0.932, 0.03, 0.7551], ["O", 0.5233, 0.2067, 0.6871], ["Ti", 0.7531, 0.494, 0.8163], ["Ti", 0.9737, 0.8158, 0.7139], ["O", 0.8369, 0.4301, 0.8393], ["O", 0.9806, 0.4835, 0.662], ["O", 0.4979, 0.0338, 0.9667], ["O", 0.5435, 0.5226, 0.5955], ["O", 0.7165, 0.2419, 0.9163], ["O", 0.3025, 0.8149, 0.7731], ["O", 0.576, 0.5784, 0.7762], ["O", 0.9559, 0.3435, 0.7769], ["O", 0.3684, 0.3595, 0.6855], ["Ba", 0.3705, 0.6538, 0.8731], ["O", 0.2286, 0.664, 0.9175], ["Ti", 0.6781, 0.5521, 0.7519], ["Ti", 0.0953, 0.6594, 0.9421], ["Ba", 0.3892, 0.6473, 0.7496], ["O", 0.6765, 0.0167, 0.6619], ["O", 0.1431, 0.8118, 0.9659], ["O", 0.7904, 0.1234, 0.5956], ["Ba", 0.6663, 0.8528, 0.6124], ["Ba", 0.4198, 0.0452, 0.7395], ["O", 0.8522, 0.1341, 0.8353], ["O", 0.3329, 0.171, 0.5996], ["O", 0.1756, 0.3441, 0.9664]]}, "definitions": "The barrier for holes is the channel's valence edge less the insulator's, and that for electrons is the insulator's conduction edge less the channel's. By our own rule, the glass's valence edge passes over one filled level for every 20 anions, which in oxides usually puts it 0.2 to 0.7 eV under the highest, and with nitrogen can put it further. Its conduction edge passes over up to as many empty levels that are spread over fewer than ten atoms.", "run_times": ["r²SCAN and HSE06 on the channel's crystal (8 atoms): 8 s on 16 vCPUs (Intel Xeon).", "melt, quench and vibrations of the glass with PET-MAD, 6 runs (96 atoms): 1,860 to 1,978 s each on 4 vCPUs (AMD EPYC).", "r²SCAN relaxation of the glass in the DFT code, 6 runs (96 atoms): 281 to 970 s each on 16 vCPUs (AMD EPYC, Intel Xeon).", "levels of the glass in the DFT code, once with HSE06 and twice with dielectric-dependent PBE0, 6 runs (96 atoms): 340 to 769 s each on 16 vCPUs (AMD EPYC, Intel Xeon).", "melt and quench of the insulator on the channel with PET-MAD, 10 runs (269 atoms): 822 to 2,001 s each on 16 vCPUs (AMD EPYC, Intel Xeon).", "r²SCAN relaxation of the stack in the DFT code, 10 runs (365 atoms): 262 to 728 s each on 16 vCPUs (AMD EPYC, Intel Xeon)."]}